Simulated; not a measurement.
{"formula": "La6SbP2Te3", "space_group": "C2/m", "property": "electric field gradients and quadrupole couplings", "method": {"name": "r²SCAN+rVV10", "program": "our DFT code", "known_error": "In our tests on 74 crystals, 83 quadrupole couplings of various elements lay typically 10% from the measured ones, and within 25% four times in five, though small ones can be far off."}, "notes": ["The gradients are for atoms at rest. Vzz is the tensor's principal value of largest size. A coupling is the size of eQVzz/h, for the isotope's tabulated quadrupole moment Q (Stone, IAEA, INDC(NDS)-0833, 2021). A site's number counts its element's sites in the structure's order.", "Spin–orbit coupling is left out, which can move the gradients at and beside Sb and Te. In our tests it moved some heavy elements' by next to nothing, and Bi's in Bi₂Se₃ by over half."], "caution": "Some of these results are doubtful; see the notes after them.", "values": {"sites": {"La1": {"Vzz_1e21_V_per_m2": -0.75, "asymmetry": 0.02, "isotope": "139La", "quadrupole_coupling_size_MHz": 3.74, "highest_NQR_line_MHz": 0.801}, "La2": {"Vzz_1e21_V_per_m2": 0.88, "asymmetry": 0.72, "isotope": "139La", "quadrupole_coupling_size_MHz": 4.4, "highest_NQR_line_MHz": 0.891}, "La3": {"Vzz_1e21_V_per_m2": 1.09, "asymmetry": 0.77, "isotope": "139La", "quadrupole_coupling_size_MHz": 5.43, "highest_NQR_line_MHz": 1.09}, "Sb": {"Vzz_1e21_V_per_m2": 2.42, "asymmetry": 0.22, "Vzz_axis": "at 68° to its shortest bond (to La)", "isotope": "121Sb", "quadrupole_coupling_size_MHz": 31.8, "highest_NQR_line_MHz": 9.45}, "P": {"Vzz_1e21_V_per_m2": -0.46, "asymmetry": 0.84}, "Te1": {"Vzz_1e21_V_per_m2": 3.48, "asymmetry": 0.27}, "Te2": {"Vzz_1e21_V_per_m2": -1.71, "asymmetry": 0.93}}}, "structure": {"cell": {"a": 19.641, "b": 4.435, "c": 9.053, "beta": 104.54}, "sites": [["La", "4i", 0.1684, 0, 0.1115], ["La", "4i", 0.1749, 0, 0.566], ["La", "4i", 0.488, 0, 0.7468], ["Sb", "2a", 0, 0, 0], ["P", "4i", 0.3313, 0, 0.6641], ["Te", "2c", 0, 0, 0.5], ["Te", "4i", 0.3374, 0, 0.1667]], "relaxed_in": "r²SCAN+rVV10", "starting_structure": "a calculated one from the Alexandria database"}, "ground_state": {"method": "r²SCAN+rVV10", "program": "our DFT code", "energy_above_hull_meV_per_atom": 13, "magnetic_order": "none"}, "repeats": [{"of": "a calculation of field gradients", "report": ["Electric field gradients at Sb, by VASP in r²SCAN+rVV10, for the crystal at rest. Vzz is the tensor's principal value of largest size, in 10²¹ V/m², and η its asymmetry. C_Q is the size of eQVzz/h, for ¹²¹Sb, which has spin 5/2 and Q = −543 mb. Every atom is held where it was in our DFT code's calculation of the field gradients.", "Sb: Vzz = +2.47 at 69° to its shortest bond (to La) and η = 0.23, so ¹²¹Sb has C_Q = 32.4 MHz and its highest NQR line at 9.62 MHz.", "Vzz at other sites: La1 −0.74, La2 +0.81, La3 +1.09, P −0.46 (with η = 0.85, so of unsure sign), Te1 +3.63, Te2 −1.82.", "Spin–orbit coupling is left out, which can move the gradients at and beside Sb and Te.", "In our tests in r²SCAN, gradients of over 10²¹ V/m² differed between the two codes by 2.5% in the median, and by 14% or more at one site in ten.", "The number of sites follows from the structure, which the repeat holds, so it isn't checked."]}], "notes_on_the_results": {"notes": ["By Löwdin's projections, Sb's p orbital along the axis of Vzz holds 1.30 electrons, and the two across it 1.29 each on average. These counts move charge from anions to cations, so they compare only between sites with like neighbours, and to about 0.03 electron. In our tests an imbalance of under 0.2 electron followed the gradient poorly.", "At La1, La2, La3, P, Te1 and Te2, a coarser mesh of k-points may change the gradient by up to a quarter, or by 0.04 × 10²¹ V/m² where it is small.", "Where the asymmetry is near 1, Vzz's sign and axis say little."]}, "run_times": {"this_property": ["Our DFT code, r²SCAN+rVV10 single point with electric field gradients, 2 runs (12 atoms): 24 s (270 k-points) and 36 s (525 k-points) on 16 vCPUs (AMD EPYC).", "Our DFT code, r²SCAN+rVV10 single point (12 atoms, 270 k-points): 45 s on 16 vCPUs (AMD EPYC).", "Together these used 28 vCPU-minutes."]}}